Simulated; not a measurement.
{"formula": "Ba2SnGeSe5", "space_group": "Cmc2_1", "property": "plasma frequency and Fermi velocity", "method": {"name": "r²SCAN+rVV10", "program": "The DFT code and BoltzTraP2 26.3.1", "known_error": "In our tests on 28 metals, its plasma frequencies missed the measured ones by 13% in the median and were mostly too high, most of all in the magnets Fe and FeSn, at 1.7 and 2.6 times the measured."}, "notes": ["BoltzTraP2 interpolated the bands from 88 irreducible k-points. The sums over the Fermi surface are at 300 K, without spin–orbit coupling. The plasma frequency is Drude's, unscreened. All electrons are taken to have one mean free path λ, which isn't calculated. Correlations that make electrons heavier are left out."], "structure": {"cell": {"a": 4.332, "b": 18.647, "c": 13.192}, "sites": [["Ba", "4a", 0, 0.1196, 0], ["Ba", "4a", 0, 0.1276, 0.3554], ["Sn", "4a", 0, 0.205, 0.6502], ["Ge", "4a", 0, 0.4432, 0.263], ["Se", "4a", 0, 0.0267, 0.6765], ["Se", "4a", 0, 0.2942, 0.0089], ["Se", "4a", 0, 0.3204, 0.3149], ["Se", "4a", 0, 0.3472, 0.6759], ["Se", "4a", 0, 0.4963, 0.9205]], "relaxed_in": "r²SCAN+rVV10", "starting_structure": "a calculated one from the Alexandria database"}, "values": {"plasma_frequency_eV": 1.52, "rms_fermi_velocity_1e5_m_per_s": 3.23, "resistivity_times_mean_free_path_1e-16_ohm_m2": 75.7, "lowest_plasma_frequency_eV": 1.21, "highest_plasma_frequency_eV": 1.97, "resistivity_times_mean_free_path_along_best_axis_1e-16_ohm_m2": 48.0, "resistivity_times_mean_free_path_along_worst_axis_1e-16_ohm_m2": 135}, "ground_state": {"method": "r²SCAN+rVV10", "program": "dft", "energy_above_hull_meV_per_atom": 52, "magnetic_order": "none"}, "notes_on_the_results": {"notes": ["The plasma frequency is 1.97 eV along a, 1.25 along c and 1.21 along b, with a root mean square of 1.52. On their own k-mesh, these sums have 0.25 states per eV and atom at the Fermi level.", "The resistivity times λ is 48.0 × 10⁻¹⁶ Ω m² along a, 88.0 along c and 135 along b, with a harmonic mean of 75.7."]}, "run_times": {"this_property": ["r²SCAN+rVV10 single point with band energies, 3 runs (18 atoms, 120 k-points): from 26 s (bands at 34 k-points) to 2.4 min (bands at 320 k-points) on 16 vCPUs (AMD EPYC), summing to 3.6 min.", "BoltzTraP2, band interpolation and Boltzmann transport, 2 runs (18 atoms, 4 bands): 3 s (34 irreducible k-points) and 3 s (88 irreducible k-points) on 4 vCPUs (AMD EPYC).", "Together these used 59 vCPU-minutes."]}}